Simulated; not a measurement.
{"formula": "K5SnAs3", "space_group": "P2_1/c", "property": "band gap", "method": {"name": "HSE06, without phonons or spin–orbit coupling, but for the values that name the coupling", "program": "dft", "known_error": "In our tests on 150 semiconductors to which it gave 1 to 4 eV, HSE06 missed the measured gap by 0.3 eV on average, and was up to about 1 eV too narrow in ionic ones."}, "notes": ["The change that spin–orbit coupling makes to the gap is from HSE06 made self-consistent with it."], "values": {"band_gap_eV": 1.3, "gap_type": "direct", "valence_top_at": "Γ", "conduction_bottom_at": "Γ", "least_direct_gap_eV": 1.3, "band_gap_with_spin_orbit_eV": 1.26, "least_direct_gap_with_spin_orbit_eV": 1.26}, "structure": {"cell": {"a": 9.202, "b": 8.192, "c": 17.691, "beta": 121.12}, "sites": [["K", "4e", 0.0021, 0.1779, 0.4211], ["K", "4e", 0.0646, 0.5065, 0.7598], ["K", "4e", 0.2843, 0.0024, 0.0914], ["K", "4e", 0.3192, 0.1675, 0.741], ["K", "4e", 0.4112, 0.5156, 0.076], ["Sn", "4e", 0.3377, 0.6403, 0.4135], ["As", "4e", 0.0769, 0.744, 0.92], ["As", "4e", 0.3484, 0.7288, 0.2735], ["As", "4e", 0.3582, 0.1891, 0.9359]], "relaxed_in": "r²SCAN+rVV10", "starting_structure": "a measured one from the Crystallography Open Database"}, "ground_state": {"method": "r²SCAN+rVV10", "program": "dft", "energy_above_hull_meV_per_atom": 0, "band_gap_eV": 1.01, "band_gap_with_spin_orbit_eV": 0.98, "magnetic_order": "none"}, "run_times": {"this_property": ["HSE06 single point with band energies (36 atoms, 4 k-points, bands at 7 k-points): 46 s on 32 vCPUs (Intel Xeon).", "HSE06 single point (36 atoms, 4 k-points): 26 s on 32 vCPUs (AMD EPYC).", "HSE06+SOC single point (36 atoms, 4 k-points): 98 s on 32 vCPUs (AMD EPYC).", "Together these used 91 vCPU-minutes."]}}